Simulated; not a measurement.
{"formula": "PbI2", "space_group": "P6_3mc", "property": "Raman spectrum", "method": {"name": "harmonic modes at Γ, from force constants by displacements in r²SCAN+rVV10, and Born charges and Raman tensors by perturbation theory in r²SCAN, with Placzek's formula for a powder's areas at 532 nm and 300 K, off resonance", "program": "The DFT code, with our own scripts for the modes, their symmetries and their areas", "known_error": "In our tests on 40 insulators, half of 110 measured Raman lines were met within 1.4%, and nine in ten within 7%; the line of largest area was the one that is measured strongest in 8 of 10 crystals (whose spectra we took from memory), and no efficiency was set against a measured one."}, "notes": ["Strongest means of largest area. Widths aren't calculated, and a narrow line may stand taller.", "Polar modes are given at their transverse frequencies, with only the Raman area that is scattered within about 15 cm⁻¹ of those. Their longitudinal and oblique waves scatter at other frequencies, and are left out of the lines, the total and the shares.", "The vibrations are calculated without spin–orbit coupling, which can shift them with such heavy atoms.", "Stability away from Γ wasn't calculated.", "The remaining notes are on the crystal's structure and ground state.", "Without spin–orbit coupling, the gap in r²SCAN+rVV10 of a halide of Tl or Pb is typically about 10% too narrow.", "With spin–orbit coupling a gap in r²SCAN+rVV10 is usually too narrow, so it needn't be nearer the real one than the gap without."], "caution": "Some of these results are doubtful; see the notes after them.", "values": {"lines_allowed_by_symmetry": 7, "strongest_line_cm-1": 96, "strongest_line_percent_of_area": 79, "strongest_line_efficiency_1e-9_per_cm_per_sr": 2500, "total_efficiency_1e-9_per_cm_per_sr": 3100, "lines": [{"frequency_cm-1": 15, "symmetry": "E2", "area_percent_of_strongest": null, "kinetic_energy_and_motion": "Pb 53%, I 47%"}, {"frequency_cm-1": 60, "symmetry": "E1", "area_percent_of_strongest": "<1", "kinetic_energy_and_motion": "Pb 55%, I 45%"}, {"frequency_cm-1": 63, "symmetry": "E2", "area_percent_of_strongest": 3, "kinetic_energy_and_motion": "I 53%, Pb 47%"}, {"frequency_cm-1": 74, "symmetry": "E2", "area_percent_of_strongest": 20, "kinetic_energy_and_motion": "I 100%"}, {"frequency_cm-1": 77, "symmetry": "E1", "area_percent_of_strongest": 4, "kinetic_energy_and_motion": "I 100%"}, {"frequency_cm-1": 96, "symmetry": "A1", "area_percent_of_strongest": 100, "kinetic_energy_and_motion": "I 100%"}, {"frequency_cm-1": 114, "symmetry": "A1", "area_percent_of_strongest": "<1", "kinetic_energy_and_motion": "Pb 55%, I 45%"}], "optical_modes_by_where_symmetry_allows_them": {"Raman": "3E2", "Raman and infrared": "2A1 + 2E1", "neither Raman nor infrared": "3B1"}, "mean_electronic_permittivity": 5.6}, "measured": ["Measured on PbI2 (P-3m1): electronic permittivity 5.9 (along c, infrared reflectivity).", "Measured on PbI2 (2H, P-3m1): electronic permittivity 6.1 (in the basal plane)."], "structure": {"cell": {"a": 4.559, "c": 14.138}, "sites": [["Pb", "2b", "1/3", "2/3", 0], ["I", "2a", 0, 0, 0.1331], ["I", "2b", "1/3", "2/3", 0.3669]], "relaxed_in": "r²SCAN+rVV10", "starting_structure": "a measured one from the Crystallography Open Database"}, "ground_state": {"method": "r²SCAN+rVV10", "program": "dft", "energy_above_hull_meV_per_atom": 0, "magnetic_order": "none"}, "notes_on_the_results": {"notes": ["Its lines under 50 cm⁻¹ aren't counted among the strongest, in the shares or in the efficiencies. They lie close to the laser's own line, and their areas go nearly as the inverse square of an unsure frequency. As calculated, and in percent of the strongest line above 50 cm⁻¹, the area is 24 at 15 cm⁻¹.", "For the three strongest lines above 50 cm⁻¹, the sites with at least 15% of the kinetic energy are: I1 (51%) and I2 (49%) in the A1 line at 96 cm⁻¹; I2 (51%) and I1 (49%) in the E2 line at 74 cm⁻¹; I2 (52%) and I1 (48%) in the E1 line at 77 cm⁻¹. An element's sites are numbered in the structure's order.", "With a least direct gap of only 2.59 eV in r²SCAN+rVV10, the Raman strengths are rough, and in our test a gap of 1.2 eV gave ZnO the wrong strongest line. They grow fast as a gap narrows, so any error in the gap shows in them, and a laser of 2.33 eV that is near the real gap, or above it, gives other strengths, by resonance.", "The lowest frequency is too near zero to tell whether the crystal would distort, since for such a vibration a real one under 20 cm⁻¹ can't be told from an imaginary one."]}, "run_times": {"this_property": ["r²SCAN+rVV10 finite-difference Γ-point phonons with their ground state (6 atoms, 72 k-points): 30 s on 16 vCPUs (Intel Xeon).", "r²SCAN DFPT permittivity and Born charges with their ground state (6 atoms, 72 k-points, further k-points of its own for the field's response): 35 s on 4 vCPUs (Intel Xeon).", "r²SCAN DFPT Raman tensors and χ⁽²⁾ with their ground state (6 atoms, 50 k-points, further k-points of its own for the field's response): 61 s on 16 vCPUs (Intel Xeon).", "Together these used 27 vCPU-minutes."]}}